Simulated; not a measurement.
{"formula": "Ba3ScZn4", "space_group": "P4/mmm", "property": "electric field gradients and quadrupole couplings", "method": {"name": "r²SCAN", "program": "dft", "known_error": "In our tests on 74 crystals, 83 quadrupole couplings of various elements lay typically 10% from the measured ones, and within 25% four times in five, though small ones can be far off."}, "notes": ["The gradients are for atoms at rest. Vzz is the tensor's principal value of largest size. A coupling is the size of eQVzz/h, for the isotope's tabulated quadrupole moment Q (Stone, IAEA, INDC(NDS)-0833, 2021). A site's number counts its element's sites in the structure's order."], "caution": "Some of these results are doubtful; see the notes after them.", "structure": {"cell": {"a": 3.801, "c": 15.987}, "sites": [["Ba", "1a", 0, 0, 0], ["Ba", "2g", 0, 0, 0.2711], ["Sc", "1b", 0, 0, 0.5], ["Zn", "2h", 0.5, 0.5, 0.1332], ["Zn", "2h", 0.5, 0.5, 0.4183]], "relaxed_in": "r²SCAN", "starting_structure": "a guess, made by putting other elements into a known structure and scaling its cell"}, "values": {"sites": {"Ba1": {"Vzz_1e21_V_per_m2": -6.58, "asymmetry": 0.0, "isotope": "137Ba", "quadrupole_coupling_size_MHz": 37.6, "highest_NQR_line_MHz": 18.8}, "Ba2": {"Vzz_1e21_V_per_m2": -7.51, "asymmetry": 0.0, "isotope": "137Ba", "quadrupole_coupling_size_MHz": 42.9, "highest_NQR_line_MHz": 21.4}, "Sc": {"Vzz_1e21_V_per_m2": 3.65, "asymmetry": 0.0, "Vzz_axis": "along c", "isotope": "45Sc", "quadrupole_coupling_size_MHz": 19.4, "highest_NQR_line_MHz": 4.16}, "Zn1": {"Vzz_1e21_V_per_m2": -0.28, "asymmetry": 0.0, "isotope": "67Zn", "quadrupole_coupling_size_MHz": 0.822, "highest_NQR_line_MHz": 0.247}, "Zn2": {"Vzz_1e21_V_per_m2": -0.97, "asymmetry": 0.0, "isotope": "67Zn", "quadrupole_coupling_size_MHz": 2.87, "highest_NQR_line_MHz": 0.861}}}, "ground_state": {"method": "r²SCAN", "program": "dft", "energy_above_hull_meV_per_atom": 121, "magnetic_order": "none"}, "notes_on_the_results": {"notes": ["At Ba1, Ba2, Zn1 and Zn2, a coarser mesh of k-points may change the gradient by up to a quarter, or by 0.04 × 10²¹ V/m² where it is small.", "The remaining notes are on the crystal's structure and ground state.", "The crystal's relaxation moved far from the starting structure."]}, "run_times": {"this_property": ["r²SCAN single point with electric field gradients (8 atoms, 1,734 k-points): 17 s on 16 vCPUs (AMD EPYC).", "r²SCAN single point with electric field gradients (8 atoms, 864 k-points): 26 s on 4 vCPUs (AMD EPYC).", "Together these used 6.3 vCPU-minutes."]}}